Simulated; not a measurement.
{"formula": "Ca3Cd2Ga", "space_group": "P-3m1", "property": "orbital make-up of the electronic states", "method": {"name": "r²SCAN, with Löwdin's projections of the states", "program": "our DFT code", "known_error": "In our tests on 61 crystals, our DFT code and VASP agreed within 0.05 eV on a centre and 1 point on a share nine times in ten, but another choice of orbitals often changes a share by 10 to 60% of itself, and typically moves a centre by 0.1 eV, or by 0.3 for an early metal's d and 0.7 for a metal's p."}, "notes": ["Our DFT code projects the states on free atoms' orbitals, made orthogonal by Löwdin's method, and our own script averages over energy, so counts and shares are approximate.", "A shell's centre is the mean energy of the middle 80% of its filled states, over all its element's atoms, and its marks are the means around their 10% and 90% points. Its count includes its share of the bonds, so a formally empty shell has one too.", "In our tests against measurement (in arXiv:1505.05245 and arXiv:2007.11150), r²SCAN put the d states of Zn and Cd 1.6 to 3.2 eV too high.", "Energies are from the Fermi level, and states are counted down to −17 eV. A shell may have gaps between its marks, so its centre is a mean and needn't be a level. Weight in a distant band can pull a mark far out, and the centre too.", "Densities of states are of both spins, and are converged to about 5%, except beside narrow peaks and in dips. Those at the Fermi level are averaged over about 0.1 eV, so beside a steep edge they take in its tail.", "The rest of the states lies in shells that aren't named, such as most elements' outer s, or in no orbital, as between the atoms. Most metals' empty p shells aren't projected on, so their neighbours' counts and shares take in part of that weight.", "The empty d shell of Ca is projected on for the shares, and not for the counts.", "The d shell of Ca is wide enough to take in part of the neighbours' states, so its weight at the Fermi level can be too high."], "values": {"filled_shells": {"Cd 4d": {"electrons_per_atom": 10.0, "centre_eV": -9.07, "lower_mark_eV": -9.2, "upper_mark_eV": -8.9}, "Ga 4s": {"electrons_per_atom": 1.7, "centre_eV": -5.72, "lower_mark_eV": -6.7, "upper_mark_eV": -3.3}, "Ga 4p": {"electrons_per_atom": 3.5, "centre_eV": -1.26, "lower_mark_eV": -3.4, "upper_mark_eV": -0.5}}, "states_at_the_fermi_level_per_eV_per_atom": 0.51, "mean_states_per_eV_per_atom_in_ranges_from_the_fermi_level": {"−1.5 to 0 eV": 0.61, "−0.3 to 0 eV": 0.47, "0 to 0.3 eV": 0.55, "0 to 1.5 eV": 0.47}, "shares_at_the_fermi_level_percent": {"Ca 3d": 49, "Ga 4p": 13, "Ga 4s": 1, "the rest": 37}, "states_at_the_fermi_level_per_eV_per_atom_of_its_element": {"Ca 3d": 0.5, "Cd 4d": 0.006, "Ga 4s": 0.03, "Ga 4p": 0.39}}, "structure": {"cell": {"a": 5.308, "c": 6.531}, "sites": [["Ca", "1a", 0, 0, 0], ["Ca", "2d", "1/3", "2/3", 0.3448], ["Cd", "2d", "1/3", "2/3", 0.8416], ["Ga", "1b", 0, 0, 0.5]], "relaxed_in": "r²SCAN", "starting_structure": "a calculated one from the Alexandria database"}, "ground_state": {"method": "r²SCAN", "program": "our DFT code", "energy_above_hull_meV_per_atom": 14, "magnetic_order": "none"}, "notes_on_the_results": {"notes": ["Within 1.5 eV of the Fermi level the density of states, per eV and atom and averaged over about 0.1 eV, is highest (1.05) at −0.95 eV. It stays above half of that from −1.23 to −0.53 eV. Within 1.5 eV of the Fermi level it is lowest (0.37) at the lower end of that range."]}, "run_times": {"this_property": ["Our DFT code, r²SCAN single point with density of states, 2 runs (6 atoms, 384 k-points, 1,960-point k-mesh for the density of states): 6 to 16 s each on 16 vCPUs.", "Of these, the runs added for the analysis of the shells (methods run: r²SCAN) used 4.3 vCPU-minutes.", "Of these, the runs added for the analysis of the Fermi level (methods run: r²SCAN) used 96 vCPU-seconds.", "A calculation may also rest on runs that weren't added for it."]}}